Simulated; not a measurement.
{"formula": "C2H3Cl3", "space_group": "Pnma", "property": "electric field gradients and quadrupole couplings", "method": {"name": "r²SCAN+rVV10", "program": "dft", "known_error": "In our tests on 74 crystals, 83 quadrupole couplings of various elements lay typically 10% from the measured ones, and within 25% four times in five, though small ones can be far off."}, "notes": ["The gradients are for atoms at rest. Vzz is the tensor's principal value of largest size. A coupling is the size of eQVzz/h, for the isotope's tabulated quadrupole moment Q (Stone, IAEA, INDC(NDS)-0833, 2021). A site's number counts its element's sites in the structure's order.", "Our tests had no ²H. Where water or a CH₃, NH₃ or NH₄ group turns, a measured coupling is an average, and can be far smaller.", "The remaining notes are on the crystal's structure and ground state.", "In a crystal of molecules, the gap in r²SCAN+rVV10 was typically 35 to 45% narrower than by G₀W₀ in our tests."], "structure": {"cell": {"a": 11.261, "b": 7.701, "c": 5.705}, "sites": [["C", "4c", 0.0479, 0.25, 0.2228], ["C", "4c", 0.4163, 0.25, 0.3198], ["H", "4c", 0.0645, 0.25, 0.4111], ["H", "8d", 0.0871, 0.1344, 0.1446], ["Cl", "4c", 0.3851, 0.25, 0.6277], ["Cl", "8d", 0.1513, 0.5616, 0.6933]], "relaxed_in": "r²SCAN+rVV10", "starting_structure": "a measured one from the Crystallography Open Database"}, "values": {"sites": {"C1": {"Vzz_1e21_V_per_m2": 1.93, "asymmetry": 0.09}, "C2": {"Vzz_1e21_V_per_m2": -3.75, "asymmetry": 0.0}, "H1": {"Vzz_1e21_V_per_m2": 2.77, "asymmetry": 0.05, "isotope": "2H", "quadrupole_coupling_size_MHz": 0.192, "highest_NQR_line_MHz": 0.146}, "H2": {"Vzz_1e21_V_per_m2": 2.76, "asymmetry": 0.05, "isotope": "2H", "quadrupole_coupling_size_MHz": 0.191, "highest_NQR_line_MHz": 0.145}, "Cl1": {"Vzz_1e21_V_per_m2": 38.0, "asymmetry": 0.01, "Vzz_axis": "towards a neighbouring C", "isotope": "35Cl", "quadrupole_coupling_size_MHz": 75.1, "highest_NQR_line_MHz": 37.5}, "Cl2": {"Vzz_1e21_V_per_m2": 38.2, "asymmetry": 0.03, "Vzz_axis": "towards a neighbouring C", "isotope": "35Cl", "quadrupole_coupling_size_MHz": 75.5, "highest_NQR_line_MHz": 37.7}}}, "ground_state": {"method": "r²SCAN+rVV10", "program": "dft", "energy_above_hull_meV_per_atom": 167, "magnetic_order": "none"}, "notes_on_the_results": {"notes": ["By Löwdin's projections, Cl1's p orbital along the axis of Vzz holds 1.25 electrons, and the two across it 1.95 each on average; Cl2's p orbital along the axis of Vzz holds 1.24 electrons, and the two across it 1.95 each on average. These counts move charge from anions to cations, so they compare only between sites with like neighbours, and to about 0.03 electron. In our tests such counts followed large changes of a gradient, but not always those of about 10%.", "The remaining notes are on the crystal's structure and ground state.", "Its volume ends 9% smaller than in the measured structure from which it began. The calculation leaves out thermal and zero-point expansion.", "Another structure of this formula, a measured one (COD 7103362) in space group P2_1/c, made of separate C₂H₃Cl₃ molecules whose atoms are bonded differently, lies 22 meV per atom below the crystal."]}, "run_times": {"this_property": ["r²SCAN+rVV10 single point with electric field gradients (32 atoms, 80 k-points): 9 s on 16 vCPUs (Intel Xeon).", "r²SCAN+rVV10 single point (32 atoms, 80 k-points): 18 s on 16 vCPUs (Intel Xeon).", "Together these used 7.2 vCPU-minutes."]}}